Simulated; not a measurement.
{"formula": "FeCo3Ga2", "space_group": "P-3m1", "property": "surface energy and work function", "of": {"face": "(1 0 -1 0)", "terminations": ["FeCo2Ga, with FeCo2Ga at 1.16 Å beneath it as cut", "Co2Ga2, with FeCo2Ga at 1.16 Å beneath it as cut"]}, "method": {"name": "r²SCAN on a slab", "program": "dft", "known_error": "In our r²SCAN tests on four faces of Fe and Ni, work functions were 0.25 to 1.0 eV too low, and Fe's mean surface energy matched measurement; other magnets' are untested."}, "notes": ["The slab was started in the crystal's magnetic order, and no other was tried at the face.", "The surface stress is rough: in our test on one face of a metal, it went from 0.8 to 1.9 N/m with the mesh and the thickness.", "The moments are sizes, for each element's outermost atoms, however deep those lie. Each is within a sphere whose radius is about 0.4 of its atom's shortest bond, so a change in that bond at the face changes the value by that alone.", "The slab's two sides differ, so its energy and stress are their means, and any pair of numbers is in the order of the terminations.", "The slab is bare and stoichiometric. A learned potential (PET-OMat) chose its cut and starting positions, from which r²SCAN relaxed it, with its middle held. A reconstruction may have been missed, and no other thickness was tried.", "The remaining notes are on the crystal's structure and ground state.", "r²SCAN puts the magnetic metals Cr, Fe and Co too low in energy beside many of their compounds, so one that has been made can seem unstable, most of all where that element is among its competing phases.", "r²SCAN can give a metal moments that are too large, or that the real one lacks, and can choose the wrong order."], "caution": "The crystal's structure or ground state is in some doubt; see the notes after the results.", "structure": {"cell": {"a": 4.02, "c": 9.912}, "sites": [["Fe", "2d", "1/3", "2/3", 0.1647], ["Co", "2c", 0, 0, 0.2497], ["Co", "2d", "1/3", "2/3", 0.4172], ["Co", "2d", "1/3", "2/3", 0.9169], ["Ga", "1a", 0, 0, 0], ["Ga", "1b", 0, 0, 0.5], ["Ga", "2d", "1/3", "2/3", 0.6724]], "relaxed_in": "r²SCAN", "starting_structure": "a guess, made by putting other elements into another crystal's structure, and relaxing or resizing it with learned potentials", "slab": {"atoms": 72, "thickness_A": 10.4, "surface_cell": {"a": 4.02, "b": 19.82, "gamma": 90.0}}}, "values": {"mean_surface_energy_J_per_m2": 2.28, "work_function_eV": [4.37, 4.54], "mean_tensile_surface_stress_averaged_over_directions_N_per_m": 2.1, "outer_atoms_move_out_from_slab_middle_A": [{"Fe": -0.12, "Co": -0.1, "Ga": 0.04}, {"Co": -0.1, "Ga": {"least": -0.01, "greatest": 0.1}}], "moment_within_spheres_of_topmost_atoms_μB": [{"Fe": 3.09, "Co": 1.69}, {"Fe": 3.0, "Co": 1.77}], "their_moment_within_spheres_in_the_crystal_μB": [{"Fe": 2.99, "Co": {"least": 0.88, "greatest": 1.4}}, {"Fe": 2.99, "Co": 1.3}]}, "ground_state": {"method": "r²SCAN", "program": "dft", "energy_above_hull_meV_per_atom": 8, "magnetic_order": "antiferromagnetic"}, "notes_on_the_results": {"notes": ["The cut breaks 27.6 Co–Ga (2.45 to 2.49 Å), 20.1 Co–Co (2.84 to 2.85 Å), 12.5 Fe–Co (2.46 to 2.47 Å), 12.5 Fe–Ga (2.83 to 2.84 Å) and 7.5 Ga–Ga (2.88 Å) bonds per nm², for the two new faces together.", "Another cut of this face gives 2.34 J/m².", "The remaining notes are on the crystal's structure and ground state.", "Learned potentials relaxed some other structures of this formula and put them higher, and DFT didn't calculate them, so one may still be lower."]}, "run_times": {"this_property": ["The learned potential PET-OMat, first guess at the structure, which DFT may not use (24 atoms): 10 s on 4 vCPUs (AMD EPYC).", "The learned potential PET-OMat, screening and relaxations of candidate slabs, 3 runs (at most 96 atoms): from 24 s (1 face) to 2.3 min (6 faces) on 16 vCPUs (AMD EPYC), summing to 3.8 min.", "r²SCAN relaxation in a fixed cell, 7 runs (spin-polarised, cell with vacuum): from 46 s (24 atoms, 81 k-points, 5 steps) to 18 min (96 atoms, 18 k-points, 7 steps) on 16 vCPUs (AMD EPYC), summing to 52 min.", "r²SCAN single point, 11 runs (spin-polarised): from 39 s (24 atoms, 784 k-points) to 23 min (96 atoms, 42 k-points, cell with vacuum) on 16 vCPUs (AMD EPYC), summing to 75 min.", "Together these used 35 vCPU-hours.", "These runs were for 7 cuts of its faces together."]}}